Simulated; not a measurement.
{"formula": "Y3AgN", "space_group": "Imma", "property": "plasma frequency and Fermi velocity", "method": {"name": "r²SCAN", "program": "The DFT code and BoltzTraP2 26.3.1", "known_error": "In our tests on 28 metals, its plasma frequencies missed the measured ones by 13% in the median and were mostly too high, most of all in the magnets Fe and FeSn, at 1.7 and 2.6 times the measured."}, "notes": ["BoltzTraP2 interpolated the bands from 428 irreducible k-points. The sums over the Fermi surface are at 300 K, without spin–orbit coupling. The plasma frequency is Drude's, unscreened. All electrons are taken to have one mean free path λ, which isn't calculated. Correlations that make electrons heavier are left out."], "values": {"plasma_frequency_eV": 2.46, "rms_fermi_velocity_1e5_m_per_s": 2.52, "resistivity_times_mean_free_path_1e-16_ohm_m2": 22.5, "lowest_plasma_frequency_eV": 2.21, "highest_plasma_frequency_eV": 2.61, "resistivity_times_mean_free_path_along_best_axis_1e-16_ohm_m2": 19.3, "resistivity_times_mean_free_path_along_worst_axis_1e-16_ohm_m2": 27.6}, "structure": {"cell": {"a": 6.82, "b": 9.429, "c": 6.737}, "sites": [["Y", "4e", 0, 0.25, 0.0842], ["Y", "8g", 0.25, 0.5437, 0.25], ["Ag", "4e", 0, 0.25, 0.5108], ["N", "4a", 0, 0, 0]], "relaxed_in": "r²SCAN", "starting_structure": "a calculated one from the Alexandria database"}, "ground_state": {"method": "r²SCAN", "program": "dft", "energy_above_hull_meV_per_atom": 0, "magnetic_order": "none"}, "notes_on_the_results": {"notes": ["The plasma frequency is 2.61 eV along a, 2.54 along b and 2.21 along c, with a root mean square of 2.46. On their own k-mesh, these sums have 0.79 states per eV and atom at the Fermi level.", "The resistivity times λ is 19.3 × 10⁻¹⁶ Ω m² along a, 22.2 along b and 27.6 along c, with a harmonic mean of 22.5."]}, "run_times": {"this_property": ["r²SCAN single point with band energies (10 atoms, 192 k-points, bands at 64 k-points): 17 s on 4 vCPUs (AMD EPYC).", "r²SCAN single point with band energies, 4 runs (10 atoms, 192 k-points): from 12 s (bands at 171 k-points) to 18 s (bands at 320 k-points) on 16 vCPUs (AMD EPYC), summing to 63 s.", "BoltzTraP2, band interpolation and Boltzmann transport, 3 runs (10 atoms, 7 bands): from 3 s (64 irreducible k-points) to 4 s (428 irreducible k-points) on 4 vCPUs (AMD EPYC), summing to 10 s.", "Together these used 19 vCPU-minutes."]}}